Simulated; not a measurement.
{"film": "amorphous In–Ga–Zn oxide (In:Ga:Zn = 10:1:1)", "defect": "one added H", "method": "Plane-wave PAW DFT in VASP 6.6.1, with the potentials In_d, Ga_d_GW, Zn, O and H, at 450 eV, in a periodic amorphous cell of about 72 metal atoms, made self-consistent at the one k-point (¼, ¼, ¼). Each run begins with a rough one in PBEsol, which in a charged cell gives a BRMIX warning, as it starts from neutral atoms. Every run is a single point at a structure that r²SCAN relaxed in our DFT code, in a cell that a learned potential had quenched. A defect's structure is a minimum from a search about one site. It needn't be the lowest there, nor its charge the stable one. The cell has one defect for about 100 O, and a uniform background cancels any charge. Its O are matched to the perfect film's by the least movement, which also names any vacant site, and a distance from the defect is from the nearest of that site and its H. r²SCAN and LAK are meta-GGAs, and HSE06 is a screened hybrid. A shift is a core electron's binding energy, as XPS sees it, less its element's mean in the perfect cell. An initial-state shift has no hole, and is that of the depth of r²SCAN's 1s level, for the metals too. A shift with the hole comes from the cost in total energy of taking an electron from one atom's O 1s, In 3d, Ga 2p or Zn 2p shell and out of the cell, while the valence electrons relax, without spin, and the atoms and the other core electrons are held. That cost less the 1s level's depth is set against its mean over eight O, or two atoms of that metal, drawn at random from the perfect cell, and the difference is added to the initial-state shift. A defect's cell is aligned with the perfect one on the levels of the half of the atoms that lie furthest from the defect. The atoms described are any hydroxyl's O, the nearest metal to any H on metal and, where electrons are trapped, the nearby metal or pair of metals whose spheres gain most s electrons in r²SCAN. Beside an H, those must also match the metals that hold the electrons in our DFT code. If that leaves no O or no metal, the most changed one is added, which is that within 4 Å whose 1s level the defect moves most, up or down. In, Ga and Zn count as bonded to O within 2.65, 2.35 and 2.5 Å, and to H within 2.45, 2.2 and 2.25, and H to O within 1.3.", "film's_making": "The film is modelled by 7 cubic, periodic and stoichiometric cells of 177 atoms, with no surface and no hydrogen of their own. A learned potential cooled each from a melt, at 30 K/ps from 1,900 to 700 K, at no pressure. Most compositions were cooled more slowly, but those like this one then tend to crystallise. 1 more of this film's cells was dropped for beginning to crystallise. r²SCAN relaxed the cells to zero pressure, though a cube keeps a shear stress of about 1 GPa, and aged them: it put a vacancy (neutral, and +2) or a proton at each O, or a hydride beside each metal atom, relaxed, undid that and relaxed again, and kept any form that was over 0.04 eV lower with no O–O or metal–metal bond. A wider search can still find lower ones. A sputtered or ALD film isn't made so, and its structure may differ.", "known_errors": "An initial-state shift can have the wrong sign beside a defect: in our first 450 or so defects, r²SCAN's hole added 0.4 to 1.0 eV at a hydroxyl, and took 0.3 to 1.0 eV from a metal with trapped electrons, 0.2 ± 0.1 from a hydride's metal and 0.1 ± 0.2 from an O beside a vacancy. Beside a charged defect that was alone, with no free carriers, the shifts would be roughly 0.2 eV higher for each positive charge and lower for each negative one, which can be 100% of them, and that isn't added. The few drawn atoms leave the zero of the shifts with a hole unsure by about 0.04 eV, or 8% of a shift of 0.5 eV. In five defects' cells, a cutoff of 600 eV or four k-points moved r²SCAN's shifts by at most 0.01 eV, or 2% of their mean size. Between gases, such shifts were within about 5% of those of PySCF with all electrons, though each metal had only two or three gases. No larger cell was tried, and no second code has repeated a film.", "lab_check": "Against hydroxyls' measured O 1s shifts in eight crystalline hydroxides and oxyhydroxides, r²SCAN's were 14% (0.16 eV) off on average, mostly too small, which passes our bar of 25%. LAK's and HSE06's were 12% off. In amorphous InGaZnO₄, ZnGa₂O₄ and ZnAl₂O₄, seven separations of O 1s from a metal's line, less the same in that metal's own oxide, were 92% (0.23 eV) off in r²SCAN, which misses that bar, though the sources themselves scatter by 0.1 to 0.3 eV. The shifts of metal–metal bonds in GaSe and InSe had the right sign and were 33% too small, but are too few for a test. No shift at a vacancy or a hydride was checked.", "series": "XPS shifts: added H atoms in amorphous In–Ga–Zn oxide (In:Ga:Zn = 10:1:1)", "cell": {"name": "cell 2, site 75", "atoms_with_no_defect": "In60 Ga6 Zn6 O105", "side_Å": 13.31, "film's_density_g/cm³": 6.57}, "charge": "+1", "hydrogen_is": "a hydroxyl", "atoms_within_4_Å_of_the_defect_or_described_below,_by_their_numbers_in_this_cell,_xyz_in_Å": "H 177: 0.00 0.00 0.00; O 148: -0.18 -0.48 0.83; O 99: -1.29 -0.74 -1.74; O 76: 2.10 -0.49 -1.21; In 41: 1.97 -0.93 1.27; O 151: -0.13 2.23 -1.24; In 17: -1.93 -1.74 0.09; O 89: 2.30 1.08 0.87; In 56: -1.70 1.00 1.86; In 44: 0.59 -0.81 -2.70; O 75: -0.29 2.44 1.87; In 52: 1.20 2.84 0.43; O 105: -2.93 1.48 -0.05; O 154: -2.53 -0.87 2.05; In 1: -2.02 2.01 -1.92; Ga 61: 3.23 1.03 -0.90; O 134: -0.67 -3.51 -0.01; O 171: 1.80 -3.00 0.86; O 131: 2.49 2.69 -1.33; Zn 70: 0.95 -3.75 -1.01", "about_this_form": ["The film doesn't go back once this defect is undone, so its changes include a lasting rearrangement."], "atoms": [{"line": "O 1s of atom 148", "is": "a hydroxyl's O", "neighbours_(and_how_many_O_each_metal_has)": "In at 2.24 Å (6 O), In at 2.28 Å (6 O), In at 2.36 Å (6 O); H at 0.974 Å", "from_the_defect_Å": 0.97, "in_the_perfect_film": "In at 2.10 Å (6 O), In at 2.17 Å (7 O), In at 2.26 Å (6 O), In at 2.58 Å (6 O)", "moved_from_there_Å": 0.66, "initial-state_shift_in_r²SCAN_eV": 1.18, "of_which_the_change_from_the_perfect_film_eV": 1.33, "shift_with_the_hole_eV": {"r²SCAN": 1.96, "LAK": 2.12, "HSE06": 1.98}}, {"line": "In 3d of atom 41", "is": "the most changed metal within 4 Å", "neighbours": "O at 2.08, 2.11, 2.11, 2.24, 2.29 and 2.52 Å; nearest metal Ga at 3.18 Å", "from_the_defect_Å": 2.52, "in_the_perfect_film": "O at 2.09, 2.10, 2.15, 2.17, 2.41 and 2.47 Å; nearest metal Ga at 3.23 Å", "moved_from_there_Å": 0.16, "initial-state_shift_in_r²SCAN_eV": 0.33, "of_which_the_change_from_the_perfect_film_eV": 0.31, "shift_with_the_hole_eV": {"r²SCAN": 0.29, "LAK": 0.3, "HSE06": 0.29}}], "other_atoms_within_4_Å": {"columns": "the atom (and its neighbours), its distance from the defect in Å, its initial-state shift in r²SCAN, and the change in that from the perfect film, in eV", "rows": ["O 99 (In3, was In4) 2.29 0.08 -0.41", "O 76 (In3Ga) 2.47 0.24 0.01", "O 151 (In3, was In4) 2.55 -0.14 -0.45", "In 17 (6 O, was 7 O) 2.60 0.50 0.06", "O 89 (In3Ga) 2.68 -0.08 0.03", "In 56 (6 O) 2.71 -0.27 0.08", "In 44 (5 O) 2.88 0.19 0.00", "O 75 (In2Ga) 3.09 -0.12 0.02", "In 52 (6 O) 3.11 -0.08 -0.08", "O 105 (In3Zn) 3.28 -0.05 0.05", "O 154 (In4) 3.38 0.13 0.65", "In 1 (5 O) 3.43 0.09 0.07", "Ga 61 (5 O) 3.50 -0.01 -0.03", "O 134 (In3Zn) 3.58 0.32 0.34", "O 171 (In3Zn) 3.60 0.53 0.27", "O 131 (In2GaZn) 3.90 0.13 -0.18", "Zn 70 (4 O) 4.00 0.29 0.12"]}, "initial-state_shifts_in_r²SCAN_of_the_cell's_104_O_other_than_a_hydroxyl's": {"mean_change_from_the_perfect_film_of_the_10_within_4_Å_eV": 0.03, "greatest_eV": {"here": 0.96, "at_the_same_sites_in_the_perfect_film": 1.03}, "number_over_+0.8_eV": {"here": 1, "at_the_same_sites_in_the_perfect_film": 2}}, "rough_addition_to_the_shifts_beside_the_defect_if_it_were_alone,_with_no_background_or_free_carriers,_as_a_point_charge_in_the_film's_calculated_static_permittivity_eV": 0.17, "mean_seconds_for_one_hole_on_16_vCPUs,_with_the_last_two_starting_from_r²SCAN's_orbitals": {"the start in PBEsol": 193, "r²SCAN": 314, "LAK": 392, "HSE06": 2702}, "run_times": ["r²SCAN ground state, with core levels and field gradients, in VASP, 2 runs (177 to 178 atoms): 622 to 630 s each on 16 vCPUs (AMD EPYC, Intel Xeon).", "single points with a core hole in r²SCAN, then LAK, then HSE06, in VASP, 2 runs (178 atoms): 3,274 to 3,932 s each on 16 vCPUs (AMD EPYC).", "LAK ground state, with core levels and field gradients, in VASP (178 atoms): 985 s on 16 vCPUs (AMD EPYC).", "HSE06 ground state, with core levels and field gradients, in VASP (178 atoms): 2,097 s on 16 vCPUs (Intel Xeon)."]}